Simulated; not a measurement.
{"formula": "Y3Au4In7", "space_group": "C2/m", "property": "Mössbauer parameters", "of": {"nucleus": "197Au"}, "method": {"name": "r²SCAN", "program": "dft", "known_error": "Those of linear gold(I) were 11 to 38% too small, and those of square-planar gold(III) up to 1.9 mm/s off, most of all where the measured one is near zero."}, "notes": ["Spin–orbit coupling is left out, which can move the gradients at and beside Au and In. In our tests it moved some heavy elements' by next to nothing, and Bi's in Bi₂Se₃ by over half.", "The line was fitted to shifts from −1.47 to +2.45 mm/s, so one outside that range may be further off."], "caution": "Some of these results are doubtful; see the notes after them.", "values": {"sites": {"Au1": {"isomer_shift_mm_per_s": null, "quadrupole_splitting_mm_per_s": 1.44, "Vzz_1e21_V_per_m2": 13.3, "asymmetry": 0.36, "Vzz_axis": "at 67° to its shortest bond (to In)"}, "Au2": {"isomer_shift_mm_per_s": null, "quadrupole_splitting_mm_per_s": 0.26, "Vzz_1e21_V_per_m2": 2.44, "asymmetry": 0.12, "Vzz_axis": "at 35° to its shortest bond (to In)"}}}, "structure": {"cell": {"a": 17.129, "b": 4.432, "c": 10.61, "beta": 127.47}, "sites": [["Y", "2a", 0, 0, 0], ["Y", "4i", 0.3079, 0, 0.3003], ["Au", "4i", 0.1269, 0, 0.838], ["Au", "4i", 0.3519, 0, 0.7498], ["In", "2c", 0, 0, 0.5], ["In", "4i", 0.1666, 0, 0.4356], ["In", "4i", 0.3264, 0, 0.9746], ["In", "4i", 0.4908, 0, 0.6971]], "relaxed_in": "r²SCAN", "starting_structure": "a guess, made by putting other elements into a known structure and scaling its cell"}, "ground_state": {"method": "r²SCAN", "program": "dft", "energy_above_hull_meV_per_atom": 37, "magnetic_order": "none"}, "notes_on_the_results": {"notes": ["The parameters are for atoms at rest. Velocities are for the γ ray of 77.3 keV. The splitting has the sign of eQVzz, for the ground level's tabulated quadrupole moment Q of +547 mb (Stone, IAEA, INDC(NDS)-0833, 2021). A site's number counts its element's sites in the structure's order.", "At Au1 the isomer shift comes out as +3.54 mm/s.", "At Au2 the isomer shift comes out as +3.93 mm/s.", "At Au2, a coarser mesh of k-points changes the quadrupole splitting by 0.02 mm/s.", "By Löwdin's projections in the DFT code, Au1's d orbitals hold 9.60 electrons, and dxy + dx²−y² − (dxz + dyz)/2 − dz² is −0.01, with z along the axis of Vzz; Au2's d orbitals hold 9.60 electrons, and dxy + dx²−y² − (dxz + dyz)/2 − dz² is −0.01, with z along the axis of Vzz. These counts move charge from anions to cations, so they compare only between sites with like neighbours, and to about 0.03 electron. A positive imbalance makes Vzz more positive, but uneven p orbitals, which aren't counted, often outweigh it.", "The isomer shift is against a source in Pt, from the density at the nucleus by a straight line that is fitted to the measured shifts of 12 sites. It misses those by nearly a fifth of their range, so the shift isn't given as a value."]}, "run_times": {"this_property": ["r²SCAN single point with electric field gradients (14 atoms, 648 k-points): 32 s on 16 vCPUs (Intel Xeon).", "r²SCAN single point with electric field gradients on a coarser k-mesh as a check (14 atoms, 288 k-points): 67 s on 4 vCPUs (Intel Xeon).", "r²SCAN single point (14 atoms, 288 k-points): 15 s on 16 vCPUs (AMD EPYC).", "Together these used 17 vCPU-minutes."]}}